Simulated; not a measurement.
{"formula": "Nb2Cr4Ge3C3", "space_group": "C2/c", "property": "Bader charges", "method": {"name": "r²SCAN, with Bader's analysis of the density", "program": "our DFT code", "known_error": "In our tests on over 100 crystals, our DFT code's and VASP's mean charges of an element differed by 0.01 e in the median, and by about 0.3 e at most, in perchlorates, where our DFT code's match a calculation with all the electrons."}, "notes": ["A Bader charge is not an oxidation state: in a salt it's usually smaller, and in an alloy it also counts how the atoms share the space.", "Our own script averages the atoms' charges, and gives any maximum of the density on a bond between two like atoms of a non-metal or metalloid to those atoms.", "Electrons between the atoms, as in an electride, count as an atom's unless the density has a maximum there.", "The remaining notes are on the crystal's structure and ground state.", "r²SCAN puts the magnetic metals Cr, Fe and Co too low in energy beside many of their compounds, so one that has been made can seem unstable, most of all where that element is among its competing phases.", "r²SCAN can give a metal moments that are too large, or that the real one lacks, and can choose the wrong order."], "caution": "The crystal's structure or ground state is in some doubt; see the notes after the results.", "values": {"mean_charges_e": {"Nb": 1.49, "Cr": 1.03, "Ge": -0.7, "C": -1.66}, "mean_basin_volumes_Å3": {"Nb": 12.5, "Cr": 9.4, "Ge": 18.0, "C": 10.7}}, "structure": {"cell": {"a": 9.228, "b": 5.326, "c": 12.498, "beta": 104.25}, "sites": [["Nb", "8f", 0.0498, 0.0834, 0.8988], ["Cr", "8f", 0.1115, 0.416, 0.0852], ["Cr", "8f", 0.2219, 0.4167, 0.4149], ["Ge", "4e", 0, 0.5404, 0.25], ["Ge", "8f", 0.1882, 0.105, 0.25], ["C", "4c", 0.25, 0.25, 0], ["C", "8f", 0.0849, 0.2544, 0.5001]], "relaxed_in": "r²SCAN", "starting_structure": "a calculated one from the Open Quantum Materials Database"}, "ground_state": {"method": "r²SCAN", "program": "our DFT code", "energy_above_hull_meV_per_atom": 26, "magnetic_order": "antiferromagnetic"}, "notes_on_the_results": {"notes": ["The remaining notes are on the crystal's structure and ground state.", "In its magnetic order, a distortion shifts atoms by up to 0.02 Å, which is averaged out in the structure that is given."]}, "run_times": {"this_property": ["Our DFT code, r²SCAN single point with Bader charges (24 atoms, 320 k-points, spin-polarised): 8.6 min on 16 vCPUs (Intel Xeon)."]}}